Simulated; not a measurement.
{"formula": "Sn2P2Se6", "space_group": "P2_1/c", "property": "surface energy and band edges", "of": {"face": "(0 1 1)", "termination": "Se, with Sn at 0.19 Å beneath it as cut"}, "method": {"name": "r²SCAN+rVV10 on a slab, with HSE06 for the band edges that are marked so", "program": "dft", "known_error": "In our tests on ten faces, ionisation energies were on average 0.4 eV off in HSE06 and 0.8 in r²SCAN, and up to 1.1 and 1.7 too low (MgO), and seven faces' affinities 0.3 and 0.4 eV off on average, and up to 0.9 and 1.2; the surface energy is untested."}, "notes": ["The slab is bare and stoichiometric. A learned potential (PET-OMat) chose its cut and starting positions, from which r²SCAN+rVV10 relaxed it, with its middle held. A reconstruction may have been missed.", "The values leave out spin–orbit coupling.", "The remaining notes are on the crystal's structure and ground state.", "The gap in r²SCAN+rVV10 is typically 20 to 30% too narrow, by our tests."], "values": {"surface_energy_J_per_m2": 0.23, "ionisation_energy_eV": 5.52, "electron_affinity_eV": 4.16, "ionisation_energy_hse06_eV": 5.7, "electron_affinity_hse06_eV": 3.99, "gap_at_face_eV": 1.36, "tensile_surface_stress_averaged_over_directions_N_per_m": 0.1, "outer_atoms_move_out_from_slab_middle_A": {"Se": -0.01}}, "structure": {"cell": {"a": 6.852, "b": 7.673, "c": 11.909, "beta": 124.36}, "sites": [["Sn", "4e", 0.2482, 0.128, 0.2891], ["P", "4e", 0.1224, 0.6062, 0.0673], ["Se", "4e", 0.1048, 0.1881, 0.9412], ["Se", "4e", 0.2912, 0.6985, 0.9646], ["Se", "4e", 0.3783, 0.0065, 0.7669]], "relaxed_in": "r²SCAN+rVV10", "starting_structure": "a measured one from the Crystallography Open Database", "slab": {"atoms": 60, "thickness_A": 18.1, "surface_cell": {"a": 6.85, "b": 12.47, "gamma": 90.6}}}, "ground_state": {"method": "r²SCAN+rVV10", "program": "dft", "energy_above_hull_meV_per_atom": 12, "magnetic_order": "none"}, "notes_on_the_results": {"notes": ["The cut breaks 2.3 Sn–Se (3.00 Å) bonds per nm², besides 4.7 Sn–Se (3.43 to 3.46 Å) contacts, for the two new faces together."]}, "run_times": {"this_property": ["The learned potential PET-OMat, first guess at the structure, which DFT may not use (20 atoms): 8 s on 4 vCPUs (Intel Xeon).", "The learned potential PET-OMat, screening and relaxations of candidate slabs, 3 runs (at most 128 atoms): from 72 s (1 face) to 5.6 min (15 faces) on 16 vCPUs, summing to 9.3 min.", "r²SCAN+rVV10 relaxation in a fixed cell (40 atoms, 6 k-points, cell with vacuum, 6 steps): 43 s on 16 vCPUs (AMD EPYC).", "r²SCAN+rVV10 single point, 3 runs: from 14 s (20 atoms, 24 k-points) to 37 s (40 atoms, 6 k-points, cell with vacuum) on 4 vCPUs, summing to 75 s.", "r²SCAN+rVV10 relaxation in a fixed cell, 5 runs (cell with vacuum): from 43 s (40 atoms, 6 k-points, 6 steps) to 82 s (60 atoms, 9 k-points, 6 steps) on 16 vCPUs (AMD EPYC), summing to 5.2 min.", "r²SCAN+rVV10 single point, 8 runs (cell with vacuum): from 12 s (40 atoms, 2 k-points) to 46 s (60 atoms, 9 k-points) on 16 vCPUs (AMD EPYC), summing to 3.6 min.", "r²SCAN+rVV10 single point (20 atoms, 3×3×3 k-mesh): 19 s on 4 vCPUs (AMD EPYC).", "r²SCAN+rVV10 single point with band energies, 4 runs: from 9 s (20 atoms, 36 k-points, bands at 1 k-point) to 1.9 min (60 atoms, 9 k-points, bands at 17 k-points, cell with vacuum) on 16 vCPUs (AMD EPYC), summing to 5.2 min.", "r²SCAN+rVV10 single point with band energies (20 atoms, 18 k-points, bands at 1 k-point): 15 s on 4 vCPUs (AMD EPYC).", "HSE06 single point with band energies (20 atoms, 36 k-points, bands at 6 k-points): 43 s on 32 vCPUs (AMD EPYC).", "HSE06 single point, 3 runs (40 atoms, cell with vacuum): from 47 s (2 k-points) to 76 s (4 k-points) on 16 vCPUs (AMD EPYC), summing to 3.1 min.", "Together these used 7.7 vCPU-hours.", "These runs were for 3 cuts of its faces together."]}}